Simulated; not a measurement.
{"series": "Ions by the loss of X from Ru(CO)2X, in the gas", "what_changes": "the ligand X", "about": "These values are gathered from the members' own records, and the series may have further members that aren't given here. A pair of members is compared in the methods that have both. The methods disagree on it if two put it in opposite orders, each by more than any stated margin, and it's otherwise too close to tell if one is within that margin. Signs are counted likewise. A percentage is null where the mean size is within the margin. Agreement between methods doesn't show that they're right.", "quantities": [{"quantity": "the threshold at 0 K of dissociative attachment, with the electron on what is lost, in eV", "methods_and_checks": ["A threshold is the least energy that an electron has to bring for the parts at rest, with no barrier or resonance calculated, and a negative one means that the step gives out energy. Single points in PySCF, in a triple-zeta basis with diffuse functions (quadruple zeta for CCSD(T)), on ωB97X-D3(BJ) structures, with a shared spin–orbit shift and, unless the value is vertical, zero-point energy. A member may never have been made. Each ion has the lowest form that any start reached. Other isomers weren't searched for, and may lie lower. Thresholds of attachment aren't checked against measurements."], "members": [{"member": "e⁻ + RuCp(CO)2 → Ru(CO)2 + Cp⁻ (X = Cp)", "ωB97M-V": 2.38, "PBE0-D3(BJ)": 2.33, "r²SCAN-D4": 2.35, "B2GP-PLYP-D3(BJ)": 2.33}, {"member": "e⁻ + Ru(EtCp)(CO)2 → Ru(CO)2 + EtCp⁻ (X = EtCp, ethylcyclopentadienyl)", "ωB97M-V": 2.51, "PBE0-D3(BJ)": 2.45, "r²SCAN-D4": 2.45, "B2GP-PLYP-D3(BJ)": 2.49}, {"member": "e⁻ + Ru(allyl)(CO)2 → Ru(CO)2 + allyl⁻ (X = allyl, allyl)", "ωB97M-V": 2.74, "PBE0-D3(BJ)": 2.74, "r²SCAN-D4": 2.69, "B2GP-PLYP-D3(BJ)": 2.63, "CCSD(T)": 2.65}, {"member": "e⁻ + RuH(CO)2 → Ru(CO)2 + H⁻ (X = H)", "ωB97M-V": 2.05, "PBE0-D3(BJ)": 2.06, "r²SCAN-D4": 1.99, "B2GP-PLYP-D3(BJ)": 1.85, "CCSD(T)": 1.82}, {"member": "e⁻ + RuMe(CO)2 → Ru(CO)2 + CH3⁻ (X = Me)", "ωB97M-V": 2.25, "PBE0-D3(BJ)": 2.31, "r²SCAN-D4": 2.27, "B2GP-PLYP-D3(BJ)": 2.02, "CCSD(T)": 2.03}, {"member": "e⁻ + RuEt(CO)2 → Ru(CO)2 + C2H5⁻ (X = Et)", "note": "RuEt(CO)2 has 1 further Ru–H contact at a bonding distance (1.87 Å).", "ωB97M-V": 2.87, "PBE0-D3(BJ)": 2.94, "r²SCAN-D4": 2.89, "B2GP-PLYP-D3(BJ)": 2.72, "CCSD(T)": 2.71}, {"member": "e⁻ + RuF(CO)2 → Ru(CO)2 + F⁻ (X = F)", "ωB97M-V": 1.52, "PBE0-D3(BJ)": 1.56, "r²SCAN-D4": 1.71, "B2GP-PLYP-D3(BJ)": 1.22, "CCSD(T)": 1.37}, {"member": "e⁻ + RuBr(CO)2 → Ru(CO)2 + Br⁻ (X = Br)", "ωB97M-V": 0.19, "PBE0-D3(BJ)": 0.25, "r²SCAN-D4": 0.27, "B2GP-PLYP-D3(BJ)": 0.0, "CCSD(T)": 0.04}, {"member": "e⁻ + RuI(CO)2 → Ru(CO)2 + I⁻ (X = I)", "ωB97M-V": -0.11, "PBE0-D3(BJ)": -0.04, "r²SCAN-D4": -0.05, "B2GP-PLYP-D3(BJ)": -0.24, "CCSD(T)": -0.25}, {"member": "e⁻ + Ru(acac)(CO)2 → Ru(CO)2 + acac⁻ (X = acac, acetylacetonato)", "ωB97M-V": 1.69, "PBE0-D3(BJ)": 1.67, "r²SCAN-D4": 1.73, "B2GP-PLYP-D3(BJ)": 1.52}, {"member": "e⁻ + Ru(Me-amd)(CO)2 → Ru(CO)2 + Me-amd⁻ (X = Me-amd, N,N'-dimethylacetamidinato)", "ωB97M-V": 2.32, "PBE0-D3(BJ)": 2.39, "r²SCAN-D4": 2.35, "B2GP-PLYP-D3(BJ)": 2.25}], "agreement": {"margin": 0.05, "all methods": {"on_each_member's_sign": {"agree": 9, "disagree": 0, "too_close_to_tell": 2}, "on_each_pair's_order": {"agree": 52, "disagree": 1, "too_close_to_tell": 2}}, "PBE0-D3(BJ) against ωB97M-V": {"on_each_member's_sign": {"agree": 10, "disagree": 0, "too_close_to_tell": 1}, "on_each_pair's_order": {"agree": 53, "disagree": 1, "too_close_to_tell": 1}, "mean_difference": 0.0227, "mean_absolute_difference_as_percent_of_the_mean_size": 2.5, "mean_absolute_difference_in_changes_between_members_as_percent_of_their_mean_size": 5.3}, "r²SCAN-D4 against ωB97M-V": {"on_each_member's_sign": {"agree": 10, "disagree": 0, "too_close_to_tell": 1}, "on_each_pair's_order": {"agree": 53, "disagree": 0, "too_close_to_tell": 2}, "mean_difference": 0.0218, "mean_absolute_difference_as_percent_of_the_mean_size": 3.1, "mean_absolute_difference_in_changes_between_members_as_percent_of_their_mean_size": 7.7}, "B2GP-PLYP-D3(BJ) against ωB97M-V": {"on_each_member's_sign": {"agree": 10, "disagree": 0, "too_close_to_tell": 1}, "on_each_pair's_order": {"agree": 55, "disagree": 0}, "mean_difference": -0.147, "mean_absolute_difference_as_percent_of_the_mean_size": 7.9, "mean_absolute_difference_in_changes_between_members_as_percent_of_their_mean_size": 9.1}, "CCSD(T) against ωB97M-V": {"on_each_member's_sign": {"agree": 6, "disagree": 0, "too_close_to_tell": 1}, "on_each_pair's_order": {"agree": 21, "disagree": 0}, "mean_difference": -0.163, "mean_absolute_difference_as_percent_of_the_mean_size": 9.7, "mean_absolute_difference_in_changes_between_members_as_percent_of_their_mean_size": 4.0}}}, {"quantity": "the threshold at 0 K of dissociative ionisation, in eV", "methods_and_checks": ["A threshold is the least energy that an electron has to bring for the parts at rest, with no barrier or resonance calculated, and a negative one means that the step gives out energy. Single points in PySCF, in a triple-zeta basis with diffuse functions (quadruple zeta for CCSD(T)), on ωB97X-D3(BJ) structures, with a shared spin–orbit shift and, unless the value is vertical, zero-point energy. A member may never have been made. Each ion has the lowest form that any start reached. Other isomers weren't searched for, and may lie lower. The check that follows covers only the members that are marked as within it. On 16 measured thresholds of dissociative ionisation (of halomethanes, three hydrides and three carbonyls), ωB97M-V is off by a mean of 0.25 eV (2.1%), which passes the limit of 3% that was set beforehand, as do its trends."], "members": [{"member": "e⁻ + RuCp(CO)2 → Ru(CO)2⁺ + Cp + 2 e⁻ (X = Cp)", "ωB97M-V": 11.37, "PBE0-D3(BJ)": 11.51, "r²SCAN-D4": 11.63, "B2GP-PLYP-D3(BJ)": 11.98}, {"member": "e⁻ + Ru(EtCp)(CO)2 → Ru(CO)2⁺ + EtCp + 2 e⁻ (X = EtCp, ethylcyclopentadienyl)", "ωB97M-V": 11.38, "PBE0-D3(BJ)": 11.51, "r²SCAN-D4": 11.62, "B2GP-PLYP-D3(BJ)": 12.04}, {"member": "e⁻ + Ru(allyl)(CO)2 → Ru(CO)2⁺ + allyl + 2 e⁻ (X = allyl, allyl)", "ωB97M-V": 10.43, "PBE0-D3(BJ)": 10.58, "r²SCAN-D4": 10.63, "B2GP-PLYP-D3(BJ)": 10.91, "CCSD(T)": 10.76}, {"member": "e⁻ + RuH(CO)2 → Ru(CO)2⁺ + H + 2 e⁻ (X = H)", "ωB97M-V": 10.02, "PBE0-D3(BJ)": 10.09, "r²SCAN-D4": 10.26, "B2GP-PLYP-D3(BJ)": 10.17, "CCSD(T)": 10.18}, {"member": "e⁻ + RuMe(CO)2 → Ru(CO)2⁺ + CH3 + 2 e⁻ (X = Me)", "ωB97M-V": 9.51, "PBE0-D3(BJ)": 9.68, "r²SCAN-D4": 9.74, "B2GP-PLYP-D3(BJ)": 9.79, "CCSD(T)": 9.71}, {"member": "e⁻ + RuEt(CO)2 → Ru(CO)2⁺ + C2H5 + 2 e⁻ (X = Et)", "note": "RuEt(CO)2 has 1 further Ru–H contact at a bonding distance (1.87 Å).", "ωB97M-V": 9.83, "PBE0-D3(BJ)": 9.99, "r²SCAN-D4": 10.05, "B2GP-PLYP-D3(BJ)": 10.2, "CCSD(T)": 10.12}, {"member": "e⁻ + RuF(CO)2 → Ru(CO)2⁺ + F + 2 e⁻ (X = F)", "ωB97M-V": 12.07, "PBE0-D3(BJ)": 12.23, "r²SCAN-D4": 12.6, "B2GP-PLYP-D3(BJ)": 12.39, "CCSD(T)": 12.34}, {"member": "e⁻ + RuBr(CO)2 → Ru(CO)2⁺ + Br + 2 e⁻ (X = Br)", "ωB97M-V": 10.63, "PBE0-D3(BJ)": 10.96, "r²SCAN-D4": 11.19, "B2GP-PLYP-D3(BJ)": 11.06, "CCSD(T)": 10.94}, {"member": "e⁻ + RuI(CO)2 → Ru(CO)2⁺ + I + 2 e⁻ (X = I)", "ωB97M-V": 10.02, "PBE0-D3(BJ)": 10.37, "r²SCAN-D4": 10.55, "B2GP-PLYP-D3(BJ)": 10.49, "CCSD(T)": 10.32}, {"member": "e⁻ + Ru(acac)(CO)2 → Ru(CO)2⁺ + acac + 2 e⁻ (X = acac, acetylacetonato)", "ωB97M-V": 11.61, "PBE0-D3(BJ)": 11.8, "r²SCAN-D4": 12.04, "B2GP-PLYP-D3(BJ)": 12.15}, {"member": "e⁻ + Ru(Me-amd)(CO)2 → Ru(CO)2⁺ + Me-amd + 2 e⁻ (X = Me-amd, N,N'-dimethylacetamidinato)", "ωB97M-V": 11.22, "PBE0-D3(BJ)": 11.4, "r²SCAN-D4": 11.51, "B2GP-PLYP-D3(BJ)": 11.85}], "agreement": {"margin": 0.05, "all methods": {"on_each_member's_sign": {"agree": 11, "disagree": 0}, "on_each_pair's_order": {"agree": 52, "disagree": 0, "too_close_to_tell": 3}}, "PBE0-D3(BJ) against ωB97M-V": {"on_each_member's_sign": {"agree": 11, "disagree": 0}, "on_each_pair's_order": {"agree": 53, "disagree": 0, "too_close_to_tell": 2}, "mean_difference": 0.185, "mean_absolute_difference_as_percent_of_the_mean_size": 1.7, "mean_absolute_difference_in_changes_between_members_as_percent_of_their_mean_size": 8.8}, "r²SCAN-D4 against ωB97M-V": {"on_each_member's_sign": {"agree": 11, "disagree": 0}, "on_each_pair's_order": {"agree": 53, "disagree": 0, "too_close_to_tell": 2}, "mean_difference": 0.339, "mean_absolute_difference_as_percent_of_the_mean_size": 3.2, "mean_absolute_difference_in_changes_between_members_as_percent_of_their_mean_size": 15.9}, "B2GP-PLYP-D3(BJ) against ωB97M-V": {"on_each_member's_sign": {"agree": 11, "disagree": 0}, "on_each_pair's_order": {"agree": 52, "disagree": 0, "too_close_to_tell": 3}, "mean_difference": 0.449, "mean_absolute_difference_as_percent_of_the_mean_size": 4.2, "mean_absolute_difference_in_changes_between_members_as_percent_of_their_mean_size": 19.0}, "CCSD(T) against ωB97M-V": {"on_each_member's_sign": {"agree": 7, "disagree": 0}, "on_each_pair's_order": {"agree": 20, "disagree": 0, "too_close_to_tell": 1}, "mean_difference": 0.266, "mean_absolute_difference_as_percent_of_the_mean_size": 2.6, "mean_absolute_difference_in_changes_between_members_as_percent_of_their_mean_size": 7.8}}}, {"quantity": "the threshold at 0 K of dissociative attachment, with the electron on what remains, in eV", "methods_and_checks": ["A threshold is the least energy that an electron has to bring for the parts at rest, with no barrier or resonance calculated, and a negative one means that the step gives out energy. Single points in PySCF, in a triple-zeta basis with diffuse functions (quadruple zeta for CCSD(T)), on ωB97X-D3(BJ) structures, with a shared spin–orbit shift and, unless the value is vertical, zero-point energy. A member may never have been made. Each ion has the lowest form that any start reached. Other isomers weren't searched for, and may lie lower. Thresholds of attachment aren't checked against measurements."], "members": [{"member": "e⁻ + RuCp(CO)2 → Ru(CO)2⁻ + Cp (X = Cp)", "ωB97M-V": 2.98, "PBE0-D3(BJ)": 2.69, "r²SCAN-D4": 2.53, "B2GP-PLYP-D3(BJ)": 2.79}, {"member": "e⁻ + Ru(EtCp)(CO)2 → Ru(CO)2⁻ + EtCp (X = EtCp, ethylcyclopentadienyl)", "ωB97M-V": 2.99, "PBE0-D3(BJ)": 2.69, "r²SCAN-D4": 2.53, "B2GP-PLYP-D3(BJ)": 2.84}, {"member": "e⁻ + Ru(allyl)(CO)2 → Ru(CO)2⁻ + allyl (X = allyl, allyl)", "ωB97M-V": 2.05, "PBE0-D3(BJ)": 1.77, "r²SCAN-D4": 1.53, "B2GP-PLYP-D3(BJ)": 1.71, "CCSD(T)": 1.8}, {"member": "e⁻ + RuH(CO)2 → Ru(CO)2⁻ + H (X = H)", "note": "ωB97M-V is 0.41 eV from CCSD(T) for this value, so the main value is unsure.", "ωB97M-V": 1.63, "PBE0-D3(BJ)": 1.27, "r²SCAN-D4": 1.16, "B2GP-PLYP-D3(BJ)": 0.98, "CCSD(T)": 1.22}, {"member": "e⁻ + RuMe(CO)2 → Ru(CO)2⁻ + CH3 (X = Me)", "note": "ωB97M-V is 0.36 eV from CCSD(T) for this value, so the main value is unsure.", "ωB97M-V": 1.12, "PBE0-D3(BJ)": 0.86, "r²SCAN-D4": 0.64, "B2GP-PLYP-D3(BJ)": 0.59, "CCSD(T)": 0.76}, {"member": "e⁻ + RuEt(CO)2 → Ru(CO)2⁻ + C2H5 (X = Et)", "note": "RuEt(CO)2 has 1 further Ru–H contact at a bonding distance (1.87 Å).", "ωB97M-V": 1.44, "PBE0-D3(BJ)": 1.18, "r²SCAN-D4": 0.95, "B2GP-PLYP-D3(BJ)": 1.01, "CCSD(T)": 1.16}, {"member": "e⁻ + RuF(CO)2 → Ru(CO)2⁻ + F (X = F)", "ωB97M-V": 3.68, "PBE0-D3(BJ)": 3.41, "r²SCAN-D4": 3.5, "B2GP-PLYP-D3(BJ)": 3.19, "CCSD(T)": 3.39}, {"member": "e⁻ + RuBr(CO)2 → Ru(CO)2⁻ + Br (X = Br)", "ωB97M-V": 2.25, "PBE0-D3(BJ)": 2.14, "r²SCAN-D4": 2.09, "B2GP-PLYP-D3(BJ)": 1.86, "CCSD(T)": 1.98}, {"member": "e⁻ + RuI(CO)2 → Ru(CO)2⁻ + I (X = I)", "ωB97M-V": 1.63, "PBE0-D3(BJ)": 1.56, "r²SCAN-D4": 1.45, "B2GP-PLYP-D3(BJ)": 1.3, "CCSD(T)": 1.36}, {"member": "e⁻ + Ru(acac)(CO)2 → Ru(CO)2⁻ + acac (X = acac, acetylacetonato)", "ωB97M-V": 3.22, "PBE0-D3(BJ)": 2.98, "r²SCAN-D4": 2.94, "B2GP-PLYP-D3(BJ)": 2.95}, {"member": "e⁻ + Ru(Me-amd)(CO)2 → Ru(CO)2⁻ + Me-amd (X = Me-amd, N,N'-dimethylacetamidinato)", "ωB97M-V": 2.83, "PBE0-D3(BJ)": 2.59, "r²SCAN-D4": 2.41, "B2GP-PLYP-D3(BJ)": 2.65}], "agreement": {"margin": 0.05, "all methods": {"on_each_member's_sign": {"agree": 11, "disagree": 0}, "on_each_pair's_order": {"agree": 52, "disagree": 0, "too_close_to_tell": 3}}, "PBE0-D3(BJ) against ωB97M-V": {"on_each_member's_sign": {"agree": 11, "disagree": 0}, "on_each_pair's_order": {"agree": 53, "disagree": 0, "too_close_to_tell": 2}, "mean_difference": -0.244, "mean_absolute_difference_as_percent_of_the_mean_size": 10.4, "mean_absolute_difference_in_changes_between_members_as_percent_of_their_mean_size": 8.9}, "r²SCAN-D4 against ωB97M-V": {"on_each_member's_sign": {"agree": 11, "disagree": 0}, "on_each_pair's_order": {"agree": 53, "disagree": 0, "too_close_to_tell": 2}, "mean_difference": -0.372, "mean_absolute_difference_as_percent_of_the_mean_size": 15.8, "mean_absolute_difference_in_changes_between_members_as_percent_of_their_mean_size": 15.9}, "B2GP-PLYP-D3(BJ) against ωB97M-V": {"on_each_member's_sign": {"agree": 11, "disagree": 0}, "on_each_pair's_order": {"agree": 52, "disagree": 0, "too_close_to_tell": 3}, "mean_difference": -0.359, "mean_absolute_difference_as_percent_of_the_mean_size": 15.3, "mean_absolute_difference_in_changes_between_members_as_percent_of_their_mean_size": 18.9}, "CCSD(T) against ωB97M-V": {"on_each_member's_sign": {"agree": 7, "disagree": 0}, "on_each_pair's_order": {"agree": 20, "disagree": 0, "too_close_to_tell": 1}, "mean_difference": -0.304, "mean_absolute_difference_as_percent_of_the_mean_size": 15.4, "mean_absolute_difference_in_changes_between_members_as_percent_of_their_mean_size": 7.0}}}]}